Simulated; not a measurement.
{"formula": "BaCaNi4Si2", "space_group": "P-6m2", "property": "optical response and colour of a metal", "method": {"name": "r²SCAN", "program": "dft", "known_error": "In our tests on 21 metals, its reflectance near 633 nm missed the measured one by 4 percentage points in the median, but by 19 to 28 in copper, TiN and AuAl₂, and in an earlier test by 38 in VN."}, "notes": ["The spectrum is that of independent particles, without local fields or spin–orbit coupling. The free electrons' damping isn't calculated, but taken as 0.1 eV. The transitions between bands are smeared by 0.1 eV, and their lifetimes, which would smooth peaks and dips, are left out.", "A reflectance is a flat surface's at normal incidence, and the colour is that of its mirror reflection in daylight. They and ε are means over polarisations. The film is free-standing and has that mean ε, and the sunlight is AM1.5G. The sphere is far smaller than the wavelength, and a value for a range is a mean over photon energy. The dip is the lowest clear local minimum from 390 to 750 nm, and its place is only rough.", "The lowest plasmon is taken as the first energy at which ε₁ rises through zero with an ε₂ under 2, or under 5 if that zero is sharp. The strongest peak of energy loss can lie far higher. Over 8 eV ε₁ often grazes zero, so the plasmon can be many eV wide, and another zero could have counted. Its energy hasn't been tested against measurement."], "structure": {"cell": {"a": 3.993, "c": 10.554}, "sites": [["Ba", "1a", 0, 0, 0], ["Ca", "1d", "1/3", "2/3", 0.5], ["Ni", "2g", 0, 0, 0.3008], ["Ni", "2h", "1/3", "2/3", 0.2326], ["Si", "2i", "2/3", "1/3", 0.268]], "relaxed_in": "r²SCAN", "starting_structure": "a calculated one from the Open Quantum Materials Database"}, "values": {"unscreened_plasma_energy_of_free_electrons_eV": 5.14, "least_unscreened_plasma_energy_over_polarisations_eV": 0.76, "polarisation_of_plasmon_and_onset": "across c", "lowest_plasmon_eV": 11.72, "interband_onset_eV": null, "reflectance_percent": {"450 nm": 48, "550 nm": 43, "633 nm": 51, "650 nm": 53}, "permittivity_at_633_nm": {"ε1": -2.7, "ε2": 11}, "dip_in_reflectance": {"wavelength_nm": 560, "reflectance_percent": 42}, "interband_ε2": {"0.5 eV": 13, "0.75 eV": 13, "1 eV": 10, "1.25 eV": 14, "1.5 eV": 13, "2 eV": 9.9, "3 eV": 7.1, "5 eV": 4.7}, "plasmonic_quality_−ε1/ε2_at_633_nm": 0.26, "colour_CIELAB": {"L*": 73, "a*": 3, "b*": -3, "C*": 4}, "sunlight_absorbed_by_an_opaque_piece_percent": 42, "daylight_through_a_10_nm_film_percent": 38, "width_of_hyperbolic_range_eV": 0.68, "absorption_of_a_small_sphere_in_water_um2_per_um3": {"400 to 700 nm": 26, "700 to 1350 nm": 6.1}, "mean_interband_ε2_from_800_to_2500_nm": 12}, "ground_state": {"method": "r²SCAN", "program": "dft", "energy_above_hull_meV_per_atom": 19, "magnetic_order": "none"}, "notes_on_the_results": {"notes": ["The free electrons' plasma energy is 5.14 eV (6.3 across c and 0.8 along c). The plasmon is given for light polarised across c, where the crystal conducts best. That polarisation's ε₁ first rises through zero at 2.17 eV, but with an ε₂ of 9.3 that is too damped to count as a plasmon. The lowest zero that is sharp, or has little loss, is the plasmon at 11.72 eV.", "Up to 8 eV, the mean ε₂ of the transitions between bands has local peaks of 13 at 1.3 eV and 5.5 at 6.7 eV. For light polarised across c, the ε₂ of the transitions between bands is already over 1 at 0.3 eV, the lowest energy that is looked at, so no onset is given. A clear window, in which it stays under 1 just above the plasmon, is looked for only where the plasmon lies under 5 eV.", "At 633 nm, depending on the polarisation, it reflects 50% across c and 52% along c, a contrast of 2 points.", "Between 0.5 and 5 eV, a small sphere of it in water absorbs with its most prominent peak at 3.72 eV, where its cross-section for each volume is 61 μm² per μm³ and ε is −1.5 + 4.6i for the polarisation that absorbs most. The sphere's plasmon needs ε₁ near −3.5 and a small ε₂.", "From 0.62 eV to 1.30 eV the crystal is hyperbolic: ε₁ is negative for one polarisation and positive for another, and in both larger in size than ε₂. The loss matters least at 0.73 eV, where ε is −60 + 26i across c and 12 + 5.1i along c. Its lower end is set by the positive ε₁, and just beyond it ε is 3.8 + 4.6i along c. Its upper end is set by the positive ε₁, and just beyond it ε is 18 + 18i along c."]}, "run_times": {"this_property": ["r²SCAN single point with independent-particle optics (8 atoms, 484 k-points, 125 bands, k·p interpolation between the k-points): 2.0 min on 4 vCPUs (AMD EPYC)."]}}